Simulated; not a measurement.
{"material": "amorphous Zr₆₇B₁₉La₁₄", "nominal_atomic_percent": {"B": 19.0, "La": 14.0, "Zr": 67.0}, "how_its_cells_were_made": "The learned potential PET-MAD-S 1.6 cooled 6 melts of about 100 atoms (starting temperature 4000 to 4500 K) at 110 to 120 K/ps, with its pressure corrected to DFT's, to 45% of their starting temperature, and then to 300 K in a few ps. VASP, in r²SCAN at one k-point, without spin, then relaxed each glass's atoms and volume at 0 K. So fast a quench leaves more disorder than a real glass has, and the composition may really crystallise or unmix.", "cell": "Number 4 of 6. One cell's values scatter about the glass's.", "atoms_in_the_cell": {"B": 20, "La": 14, "Zr": 69}, "structure": {"method": "A learned potential's quench, relaxed in r²SCAN by VASP.", "cubic_cell_side_angstrom": 13.079, "positions_angstrom": {"B": [[3.38, 3.0, 4.23], [12.85, 1.75, 2.38], [4.46, 10.56, 8.54], [4.6, 9.13, 5.24], [9.98, 8.29, 13.05], [6.79, 4.59, 8.18], [3.88, 12.22, 11.86], [6.24, 0.45, 9.81], [5.69, 12.41, 2.96], [0.91, 5.79, 1.28], [1.95, 1.27, 8.49], [8.51, 0.27, 0.13], [3.14, 9.7, 4.52], [6.71, 2.91, 4.05], [3.1, 0.62, 12.27], [10.52, 7.93, 1.51], [1.09, 4.48, 0.26], [9.03, 2.96, 10.21], [6.22, 9.31, 0.74], [7.87, 6.5, 2.86]], "La": [[7.89, 5.24, 5.72], [5.49, 6.79, 1.38], [7.69, 7.97, 8.54], [9.28, 10.81, 12.0], [9.31, 10.76, 8.75], [10.02, 11.17, 5.47], [6.2, 4.34, 12.88], [7.23, 8.13, 11.71], [10.59, 7.21, 6.67], [2.65, 6.5, 12.06], [12.53, 9.39, 8.22], [11.77, 9.43, 3.43], [0.76, 8.32, 5.4], [3.4, 3.42, 11.93]], "Zr": [[5.89, 0.79, 12.27], [7.02, 0.19, 7.53], [7.22, 1.15, 2.18], [5.08, 5.46, 9.46], [3.45, 7.38, 3.98], [10.75, 3.58, 5.35], [1.6, 8.06, 1.4], [1.42, 1.95, 0.63], [10.56, 7.79, 10.75], [8.52, 1.48, 4.92], [2.07, 0.86, 3.34], [0.45, 12.52, 8.14], [8.61, 2.63, 12.65], [12.1, 4.09, 1.45], [6.85, 11.57, 0.83], [2.41, 3.65, 8.79], [3.92, 0.92, 9.97], [4.04, 9.93, 12.8], [11.31, 0.93, 12.92], [2.34, 1.79, 6.17], [4.12, 11.75, 4.78], [8.21, 4.1, 2.61], [6.08, 10.22, 6.86], [10.51, 0.52, 7.36], [0.26, 6.18, 3.59], [2.85, 4.86, 5.86], [4.53, 8.52, 9.64], [5.37, 3.2, 6.92], [12.86, 2.31, 7.63], [5.86, 11.3, 10.27], [2.32, 6.88, 8.66], [1.18, 11.68, 5.35], [10.42, 1.97, 2.54], [4.58, 2.51, 2.03], [2.65, 4.59, 2.29], [8.51, 0.46, 10.49], [0.13, 3.73, 11.2], [1.0, 1.04, 10.74], [9.6, 12.22, 2.09], [0.74, 8.92, 11.41], [6.46, 2.77, 9.94], [3.95, 12.74, 1.37], [6.91, 8.06, 4.57], [8.25, 5.21, 10.09], [4.9, 6.99, 6.74], [2.63, 10.96, 10.03], [11.14, 1.61, 10.1], [0.15, 5.19, 6.89], [12.2, 6.78, 0.12], [2.05, 10.61, 2.61], [12.61, 12.47, 2.09], [7.42, 11.47, 4.1], [5.29, 4.81, 3.99], [8.53, 2.79, 7.8], [9.11, 6.13, 0.5], [2.95, 9.66, 7.03], [12.22, 11.7, 10.86], [8.38, 8.95, 1.97], [11.85, 9.88, 0.42], [10.63, 4.44, 11.67], [10.77, 4.36, 8.59], [10.27, 6.27, 3.29], [12.74, 6.25, 9.75], [0.52, 3.34, 4.15], [12.2, 0.83, 4.79], [5.14, 9.86, 2.82], [1.52, 11.77, 12.81], [3.9, 12.61, 7.55], [5.25, 1.21, 4.65]]}}, "density": {"method": "The volume that VASP's r²SCAN gave after the learned potential's quench.", "known_error": "Against 31 measured amorphous metals it was 3% high on average, and its root-mean-square error in a change was 9%.", "g_per_cm3": 6.28}, "resistivity": {"method": "Calculated by the Kubo–Greenwood formula, in r²SCAN without spin, by our plane-wave PAW DFT code, at 500 eV on a shifted 3×3×3 mesh. The formula's delta function is broadened to a half-width of 0.1 eV at 1/e of its height. The conductivity is averaged over the axes. The structure is VASP's relaxed one, with no thermal motion, so the temperature enters only by the Fermi function. Spin–orbit coupling, localisation beyond the cell, and a real sample's impurities, voids and surfaces are left out.", "known_error": "It narrowly missed our bar on 93 measured amorphous metals with under 40% of Mn, Fe and Co. It was about 10% low on average, and the root-mean-square error of the logarithm was 26% (32% among films), against 53% for one constant. By a split made afterwards, the 71 that are based on transition metals give 21% against 28%, with 83% of clearly different pairs in the right order, where our bar is 85%. All ten that measure over 300 µΩ cm came out at 0.4 to 0.7 of that. Only one of the 93 held nitrogen, and none was a boride or phosphide of an early transition metal.", "cautions": ["Some of these results are doubtful; see the notes after them."], "at_300_k_microohm_cm": 175.0, "at_other_broadenings_microohm_cm": {"0.05 eV": 183.0, "0.2 eV": 167.0, "0.4 eV": 157.0}, "notes_on_the_results": {"cautions": ["In this cell, the program found no broadening at which the conductivity is level at 300 K.", "Among the checked alloys that were calculated at 100 to 200 µΩ cm, one constant did as well as this method (22%), so a small difference from another such alloy may not be real."]}}, "density_of_states": {"method": "Our sums over the same levels, in r²SCAN without spin, by our plane-wave PAW DFT code, each broadened by exp(−x²/s²) with s = 0.15 eV, and counting both spins.", "known_error": "It wasn't checked against measurements. A measured Sommerfeld coefficient is larger than the bare one, by the electrons' coupling to vibrations and spins.", "at_the_fermi_level_per_ev_and_atom": 0.93}, "run_times": ["r²SCAN ground state and Kubo–Greenwood sums in our DFT code (103 atoms): 465 s on 16 vCPUs (AMD EPYC)."]}